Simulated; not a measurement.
{"what": "Modifying a surface, as before an etch: added HF, on bare monoclinic WO₃(001)", "coverage": "6 HF molecules in the cell, which is 5.5 per nm², or 3 for each (1×1) cell of the unreconstructed face", "series": "The coverage changes, through 1, 2, 3, 4 and 6 in the cell.", "method": "Plane-wave PAW DFT in our DFT code, with a smooth cutoff centred on 570 eV, a Γ-centred 2×2 mesh, a dipole correction, and Gaussian smearing of 0.02 eV, extrapolated to zero. Slabs and gases were relaxed in r²SCAN+rVV10. RPBE, rev-vdW-DF2 and HSE06 are single points on the r²SCAN+rVV10 structures and lattice, and of those only rev-vdW-DF2 has dispersion. The cell keeps the untreated lattice, so a modified layer can be strained. Energies have no zero-point, thermal or spin–orbit terms, and none is a barrier. Each slab's energy had a search for lower electronic states, spin-polarised ones included (a lighter one in HSE06). Each gas is the lowest of a few shapes, in each functional's own lowest spin, which needn't be the measured ground state.", "starting_surface": "W₃₂O₉₆, over 108.5 Å². The slab was cut from the bulk crystal, with 4 layers of octahedra, of which the lowest 2 are held. Half of the outer W keep their upright O. Its back is bare and relaxed. The crystal's relaxed lattice is up to 2.5% from the measured one (Acta Cryst. B 25, 1420), and the slab's W planes lie 3 to 4% further apart than in that relaxed crystal.", "search": "Basin hopping with short anneals, on the learned potentials PET-MAD-XS and PET-MAD-S (1.6), which have no spin, tried 12,634 structures, with the added atoms on the surface, in its bonds and beneath it. The lowest structures with other added elements were also tried here, first on a learned potential. The surface's own atoms could move, but none was added or lost. A structure didn't count if a molecule had come off (but for a hydride that hydrogen bonds hold), if two like added atoms had bonded, if one lay among the held atoms, or if it stood over 6 Å above the starting top. DFT calculated 16 of them and relaxed 9, with PET-MAD-S choosing the optimiser's steps. The lowest in this cell needn't be the real surface's form, nor one that it can reach.", "known_errors": "This surface's values haven't been checked against measurements. On elemental metals, r²SCAN+rVV10 overbound 14 measured adatoms by a mean 12% of their bonds (0.41 eV), and RPBE erred by 5%. Against nine measured enthalpies of reactions among main-group gases, the bare electronic energies were off by a mean 2% (0.16 eV) in r²SCAN+rVV10, 8% in RPBE, 5% in rev-vdW-DF2 and 2% in HSE06. Against four of tungsten's fluorides, which also lack spin–orbit coupling, r²SCAN+rVV10 overbound by a mean 7% (0.9 eV). Removal energies haven't been checked against measurements, and aren't etch rates. They can jump by several eV between coverages, with how well the hole heals. Of about 1,600 whose remaining atoms another calculation also reached, a fifth were over 10% lower with the rest in its lowest known form. RPBE's removal energies can be far below the others'. In one test each on Si, TiN and HfO₂, relaxing the slabs in RPBE at its own volume raised them by 1, 5 and 19% (up to 0.65 eV), which closed under a fifth of that difference. A second search, twice as hard and from another seed, ended over 0.05 eV a cell above or below the first in 3 of 78 plain overlayers, and in 33 of 76 rebuilt layers. Those 33 differed by a median 3% of the mean reaction energy (0.04 eV), and four by over 10%. On the same structures and one k-point, VASP differed from our DFT code by a mean 0.7% in both 173 reaction energies (0.01 eV) and 100 removal energies (0.03 eV).", "lowest_structure_in_r²SCAN+rVV10": "The added atoms lie on the surface, and break none of its back bonds. Still whole: 0 of the 6 HF. Formed, and still on the surface: 2 H₃O⁺.", "reaction_energies_eV (negative is downhill)": [{"reaction": "HF(g) → HF(surface, split or whole)", "mean_from_the_starting_surface": {"r²SCAN+rVV10": -1.05, "RPBE": -0.28, "rev-vdW-DF2": -0.86, "HSE06": -0.67}, "methods_on_its_sign": "they agree", "mean_from_4_to_6_in_the_cell": {"r²SCAN+rVV10": -1.02, "RPBE": -0.49, "rev-vdW-DF2": -0.9, "HSE06": -0.78}}], "taking_off_an_atom": {"about": "The energy to take one atom of the surface into the gas, alone or with ligands from within 5 Å. PET-MAD-S ranked up to 12 unlike atoms that have enough within that reach, mostly with only their own and the nearest others, and DFT relaxed what the easiest of those left behind. That had no further search, so each value is an upper bound on its reaction's energy in this cell. A lone atom was taken from a modified site. Bonds and moves are net changes, since a like atom can drop into the hole. Only these products were tried.", "from_this_surface": [{"leaves_as": "WO₂F₂(g)", "its_unpaired_electrons_in_r²SCAN+rVV10": 0, "energy_eV": {"r²SCAN+rVV10": 4.68, "RPBE": 1.25, "rev-vdW-DF2": 3.84, "HSE06": 3.13}, "methods_on_the_sign": "they agree", "bonds_cut": {"W–O": 5, "W–F": 1}, "its_ligands": "It had 3 of its 4 ligands, and took 1 from other atoms.", "atoms_tried": 4, "largest_move_of_the_rest_Å": 2.38}, {"leaves_as": "H₂O(g)", "its_unpaired_electrons_in_r²SCAN+rVV10": 0, "energy_eV": {"r²SCAN+rVV10": 1.16, "RPBE": 0.75, "rev-vdW-DF2": 1.09, "HSE06": 1.02}, "methods_on_the_sign": "they agree", "bonds_cut": {"O–H": 1}, "net_bonds_gained_by_the_rest": {"O–H": 1}, "its_ligands": "It had 2 of its 2 ligands already.", "atoms_tried": 7, "largest_move_of_the_rest_Å": 1.36}]}, "the_modified_layer": {"about": "All in r²SCAN+rVV10, as means over each group. For the surface's own atoms, two numbers are the values before and after the modification. Bonds are judged by distance. A back bond joins two of the starting surface's atoms, other than H and terminal groups, and counts as broken once it's 25% longer or another atom has gone into it. ICOHP (more negative for a stronger covalent bond, and not a bond energy) and the bond order ICOBI come from our DFT code's own, still provisional projection, and compare only between bonds of the same elements. Bader's charges are left out where their basins are in doubt. Löwdin's depend on the projection, and show only trends.", "added_atoms": [{"atoms": "6 F, bonded to 1 W", "height_over_those_Å": 1.88, "Bader_charge_e": -0.69, "Löwdin_charge_e": -0.48, "F–W": {"length_Å": 1.952, "range_Å": [1.86, 2.01], "ICOHP_eV": -5.17, "ICOBI": 0.56}}, {"atoms": "6 H, bonded to 1 O", "height_over_those_Å": -0.37, "Bader_charge_e": 0.68, "Löwdin_charge_e": 0.43, "H–O": {"length_Å": 1.011, "ICOHP_eV": -8.4, "ICOBI": 0.65}}], "lowest_and_highest_added_atom_over_the_starting_top_Å": [-0.51, 0.51], "mean_distance_to_the_nearest_like_added_atom_Å": {"H": 1.6, "F": 2.91}, "the_surface's_atoms": [{"atoms": "2 O, bonded to 3 H of the added atoms", "rise_Å": 0.75, "Bader_charge_e": [-0.8, -1.22], "change_of_Löwdin_charge_e": -0.12}, {"atoms": "6 W, bonded to 1 F of the added atoms", "rise_Å": -0.18, "Bader_charge_e": [3.12, 3.22], "change_of_Löwdin_charge_e": 0.04, "back_bonds_an_atom": {"before": 5.0, "kept": 5.0}, "kept_back_bonds": {"to": "O", "length_Å": [1.903, 1.898], "ICOHP_eV": [-7.01, -7.12], "ICOBI": [0.899, 0.912]}}], "broken_back_bonds_in_the_cell": 0, "held_by_hydrogen_bonds_alone": {"H₃O⁺": 2}}, "levels_eV": {"about": "The edges are the highest filled and lowest empty levels on the mesh, from the vacuum over the top face. The whole slab's are often states of its untreated back, so the upper half's take only levels with a third or more of their weight above about the starting slab's middle, and can jump by 1 eV or more as a level crosses that share. They are a thin slab's, which may be surface states, and aren't the bulk's ionisation energy or electron affinity.", "edges": {"r²SCAN+rVV10": {"before": {"whole_slab": [-8.25, -6.91], "upper_half": [-8.25, -6.83]}, "after": {"whole_slab": [-8.28, -6.94], "upper_half": [-8.31, -6.1]}}, "HSE06": {"before": {"whole_slab": [-9.0, -6.79], "upper_half": [-9.0, -6.71]}, "after": {"whole_slab": [-9.08, -6.86], "upper_half": [-9.11, -5.99]}}}, "rise_of_the_vacuum_level_over_the_held_atoms'_potential": {"r²SCAN+rVV10": 0.01, "RPBE": -0.01, "rev-vdW-DF2": -0.01, "HSE06": 0.05}}, "other_structures": {"others_that_r²SCAN+rVV10_relaxed_to_within_0.01_to_0.2_eV_a_cell": 3, "some_with_other_sites_or_bonds (which needn't be the next lowest)": [{"r²SCAN+rVV10_energy_above_this_one_eV_a_cell": 0.69, "added_atoms": "6 H bonded to 1 O; 4 F bonded to 1 W; 2 F bonded to 2 W. Broken bonds of the surface's own: 4."}]}, "structure": {"about": "Relaxed in r²SCAN+rVV10, in Cartesian Å, and without its 100 deepest atoms.", "cell": [[10.416, 0.0, 0.0], [-0.042, 10.416, 0.0], [0.0, 0.0, 35.0]], "added": ["H 6.97 10.03 18.36", "H 1.78 4.83 18.36", "H 1.09 6.22 18.15", "H 6.32 1.02 18.14", "H 7.96 0.94 18.13", "H 2.73 6.15 18.13", "F 1.71 8.22 17.42", "F 6.94 3.02 17.42", "F 4.05 6.46 17.39", "F 9.27 1.25 17.39", "F 4.88 0.98 17.33", "F 10.06 6.19 17.33"], "others": ["O 1.89 5.82 18.58", "O 7.11 0.61 18.58", "O 6.66 8.73 17.65", "O 1.48 3.52 17.65", "O 2.79 10.26 15.97", "O 8.02 5.05 15.97", "W 6.90 8.56 15.94", "W 1.72 3.35 15.94", "O 5.33 4.61 15.92", "O 0.10 9.82 15.92", "O 3.27 2.40 15.88", "O 8.46 7.61 15.88", "O 2.69 5.06 15.77", "O 7.88 10.27 15.77", "W 6.86 3.74 15.71", "W 1.63 8.95 15.71", "O 0.60 1.94 15.54", "O 5.79 7.14 15.54", "W 4.08 6.19 15.40", "W 9.31 0.99 15.40", "W 9.69 6.12 15.38", "W 4.50 0.91 15.38", "O 5.38 9.77 15.37", "O 0.19 4.56 15.37", "O 3.17 7.73 15.23", "O 8.40 2.52 15.23", "O 5.87 2.07 15.16", "O 0.64 7.28 15.16"]}, "run_times": ["r²SCAN+rVV10 relaxation of the starting surface in our DFT code, with other functionals' single points (128 atoms): 674 s on 16 vCPUs (AMD EPYC).", "r²SCAN+rVV10 relaxations of a gas in our DFT code, with other functionals' single points, 3 runs (2 to 5 atoms): 364 to 1,851 s each on 8 vCPUs (AMD EPYC, Intel Xeon).", "relaxations with the treatment undone, on the learned potential PET-MAD-S (1.6): 77 s on 16 vCPUs (AMD EPYC 9755).", "HSE06 single points in our DFT code, from r²SCAN+rVV10's states, 2 runs (128 to 140 atoms): 51 to 146 s each on one H100.", "basin hopping on the learned potentials PET-MAD-XS and PET-MAD-S (1.6), 2 runs (140 atoms): 2,665 to 3,206 s each on 16 vCPUs (AMD EPYC, Intel Xeon).", "r²SCAN+rVV10 relaxations of a coverage's candidates in our DFT code, with other functionals' single points (140 atoms): 3,785 s on 16 vCPUs (AMD EPYC).", "relaxations with a learned potential, and not DFT, 2 runs (140 atoms): 2 to 3 s each on one shared H100.", "r²SCAN+rVV10 relaxations of the surfaces that products leave behind, in our DFT code, with other functionals' single points (135 atoms): 2,978 s on 16 vCPUs (Intel Xeon)."]}